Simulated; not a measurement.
{"material": "amorphous SiO₂/largely crystalline HfO₂ with an oxide layer of 75% Sc and 25% C", "family": "dipole layers between amorphous silica and largely crystalline hafnia", "design": {"dopant": "Sc", "codopant": "C", "share": 25}, "added_cations_1e14_per_cm2": {"C": 1.81, "Sc": 5.44}, "method": "Learned potentials made this structure. NEP89 quenched the two films, and PET-MAD relaxed them, and then, with every mass set to 25 u, melted the middle of the stack at 5000 K, held it at 3200 K for 4.5 ps, cooled it to 1400 K in 9 ps and then to 100 K, and relaxed it. r²SCAN at 500 eV (PAW, Γ point, dipole correction) then relaxed it for up to 12 steps, towards 0.12 eV/Å. Atoms tagged 0 stayed where the potentials put them, and those tagged 2 moved as one body. The undoped stacks' and crystalline oxides' values were calculated beforehand in the DFT code, with the same PAW files. A threshold shift is the vacuum step of a blank, which is the same stack with a layer of HfO₂, less this stack's. In trials with C alone, no chain of bonds joined the silica to the hafnia in 12 of 16 cells. The shift of such a cell is that of two separate faces with the oxide between them, and not of a bonded gate stack. About half of the carbon was free CO₂.", "check_against_measurements": "This method missed its check: for six elements, differences between mean shifts were 0.32 V off, where 0.25 was allowed and predicting no change gives 0.44. That supports a large change's direction, and not its size. The other quantities are unchecked. No measured shift was compared for C. Measured with Sc alone, in other stacks: −0.05 V for a whole film of its oxide, with fixed charge taken out (Adachi et al., ECS Transactions 11(4), 157, 2007).", "limits": "There is no silicon channel, gate metal or fixed charge, and the layer was put at the interface by hand. The potentials have no explicit long-range electrostatics. PET-MAD's energies favour large dipoles more than r²SCAN's do, so it probably exaggerates differences between layers. The slab's free faces can set its gap. The melt's height is fixed by an assumed volume for each oxide, which the added thickness mostly repeats.", "note": "This is one small glass. Its step scatters from glass to glass by 0.6 to 1.2 V, depending on the layer, so only the mean of many is a prediction. A state's shares are as the DFT code divides it among the atoms, and another division would give other shares.", "zero_of_the_shifts": "The blank only adds HfO₂ to HfO₂, which should shift nothing, yet its vacuum step lies 0.26 ± 0.05 V from that of the stack with no layer, for an unknown cause. So the zero of these shifts is unsure by about that much, and those from the blank were mostly more negative than the measured ones. This layer's mean shift is negative from the blank and positive from the stack with no layer, so the calculation doesn't show which way it moves a threshold.", "threshold_shift_of_all_cells_V": {"mean": -0.112, "standard_error": 0.085, "cells": 128, "mean_from_the_stack_with_no_layer": 0.152}, "r2SCAN": {"vacuum_step_hafnia_less_silica_eV": 0.866, "slab_gap_eV": 2.859, "highest_filled_state_shares": {"O": 0.96, "Si": 0.0, "Hf": 0.04, "Sc": 0.0, "C": 0.0}, "lowest_empty_state_shares": {"O": 0.62, "Si": 0.37, "Hf": 0.0, "Sc": 0.01, "C": 0.0}, "threshold_shift_V": -3.252, "largest_force_left_eV_per_angstrom": 0.119, "dopants": {"C": {"effective_coordination_number": 2.49, "oxygen_bond_angstrom": 1.218, "share_of_its_oxygens_on_Si": 0.2, "share_of_its_oxygens_on_Hf": 0.2}, "Sc": {"effective_coordination_number": 4.62, "oxygen_bond_angstrom": 2.064, "share_of_its_oxygens_on_Si": 0.41, "share_of_its_oxygens_on_Hf": 0.55}}, "Si_O_Si_bridges": 41, "oxygens_on_one_Si": 13, "O_O_bonds": 0}, "structure_from_the_learned_potentials": {"cell_angstrom": [10.5, 10.5, 29.0], "elements": "O Si Si Si O O O Si O O O Si Si O Si O Si Si Si O Si O O Si O O O Si Si O O O O O Si O O Si O O Si O O O O Si O O Si O O O O Si O Si O O O Si Si O O Si O O O O O O O O Hf O O Hf O O O O Hf O O Hf Hf O Hf O O O Hf O Hf O O O O O Hf O Hf O O O Hf O O Hf O O Hf Hf O O Hf O O O O Hf Hf O O O O Hf O Hf O O Hf O O O Hf O O O Hf O Hf O O Hf Sc Sc O O O O O O O C C Sc O O Sc O Sc O O Sc O", "tags": "111000111110010001101110010110011100010110000011001010110000011100100001212122111212211222111112212121112212111121222211221111222212112222221121111111111111111111111", "positions_angstrom": [[2.638, 0.061, 13.117], [8.643, 5.079, 13.288], [6.478, 7.282, 9.045], [1.159, 3.825, 5.887], [6.919, 7.622, 5.903], [6.469, 1.469, 6.124], [9.699, 4.512, 9.962], [0.102, 4.039, 11.424], [9.011, 0.629, 13.089], [7.653, 1.24, 11.13], [4.147, 10.003, 11.162], [8.874, 3.632, 6.212], [10.361, 4.846, 8.388], [1.51, 7.187, 14.965], [3.841, 4.795, 5.691], [1.033, 4.197, 7.474], [7.846, 0.888, 6.801], [7.084, 1.514, 9.637], [4.824, 9.898, 9.722], [4.77, 3.497, 5.292], [7.849, 4.579, 10.263], [9.921, 0.595, 10.261], [3.978, 2.771, 16.091], [8.081, 8.376, 6.786], [1.217, 0.791, 8.124], [7.903, 4.632, 11.853], [1.856, 8.238, 7.304], [0.968, 7.627, 16.403], [0.598, 10.411, 9.39], [8.982, 2.022, 6.506], [10.392, 9.069, 8.756], [4.545, 7.998, 14.114], [5.608, 8.433, 9.818], [8.435, 3.832, 14.272], [2.26, 1.358, 7.021], [3.602, 4.779, 7.29], [3.718, 9.927, 8.514], [9.241, 1.166, 11.626], [2.317, 4.683, 5.098], [7.341, 3.184, 9.634], [3.122, 3.443, 11.069], [7.567, 8.204, 8.346], [1.594, 2.268, 5.872], [10.159, 4.002, 5.261], [4.715, 6.122, 5.369], [6.066, 3.047, 6.175], [10.295, 5.046, 12.683], [5.618, 0.834, 9.578], [0.318, 7.854, 7.78], [0.245, 6.421, 8.553], [1.692, 10.087, 10.527], [8.157, 9.908, 6.245], [5.595, 6.678, 12.012], [4.162, 3.597, 8.232], [9.999, 2.619, 11.726], [4.512, 6.721, 15.181], [7.372, 3.883, 5.65], [3.384, 2.216, 7.833], [7.768, 0.681, 8.387], [3.17, 9.232, 7.138], [5.41, 7.195, 6.379], [3.974, 3.92, 9.764], [7.219, 5.98, 9.753], [2.763, 0.281, 11.559], [5.585, 6.609, 7.894], [2.811, 0.039, 6.244], [2.838, 1.859, 11.095], [9.612, 7.793, 6.659], [8.996, 4.578, 7.535], [4.389, 8.449, 6.447], [5.712, 3.369, 7.747], [8.657, 4.954, 16.869], [4.202, 0.001, 23.473], [6.938, 8.553, 15.824], [5.674, 0.002, 22.088], [5.452, 8.829, 17.225], [2.909, 8.758, 23.845], [8.194, 7.0, 21.894], [4.667, 10.438, 16.192], [6.83, 8.604, 20.329], [0.262, 2.029, 18.822], [8.198, 3.501, 21.895], [9.016, 1.477, 19.493], [4.202, 3.502, 23.476], [6.786, 5.254, 22.38], [1.584, 6.78, 17.728], [3.031, 3.621, 19.692], [5.669, 7.002, 22.086], [0.103, 1.751, 23.896], [0.102, 8.753, 23.898], [5.393, 1.725, 17.216], [1.224, 8.329, 20.213], [7.819, 3.366, 19.684], [6.746, 1.788, 20.34], [3.625, 5.44, 14.673], [2.949, 0.002, 21.887], [5.35, 8.75, 23.901], [6.664, 7.172, 17.967], [9.454, 3.501, 23.476], [4.138, 7.42, 16.574], [1.536, 5.256, 22.374], [1.664, 2.081, 20.231], [0.744, 4.703, 15.892], [1.675, 5.31, 20.205], [1.539, 1.753, 22.373], [0.418, 7.005, 22.083], [4.332, 8.132, 19.094], [6.789, 1.752, 22.381], [6.275, 0.02, 18.203], [9.54, 6.419, 19.072], [8.399, 3.081, 16.187], [5.819, 6.833, 19.693], [5.674, 3.502, 22.089], [6.903, 5.153, 20.236], [1.538, 8.754, 22.371], [0.423, 0.003, 22.082], [0.101, 5.253, 23.899], [5.347, 5.253, 23.902], [1.068, 0.285, 18.008], [4.092, 3.367, 14.169], [9.452, 7.002, 23.476], [8.2, 10.496, 21.895], [4.164, 5.523, 19.587], [9.718, 3.82, 19.098], [1.475, 9.179, 16.547], [7.615, 10.47, 19.716], [2.947, 3.504, 21.892], [9.457, 10.499, 23.475], [8.16, 5.254, 23.849], [8.163, 1.754, 23.85], [9.721, 7.832, 20.239], [2.907, 5.258, 23.845], [8.306, 6.546, 13.802], [4.334, 2.485, 18.746], [6.788, 8.752, 22.379], [2.942, 7.011, 21.89], [0.422, 3.504, 22.083], [2.91, 1.755, 23.844], [4.199, 7.004, 23.474], [5.351, 1.752, 23.902], [0.015, 5.205, 17.808], [1.834, 0.766, 15.978], [8.16, 8.751, 23.852], [2.644, 7.007, 19.516], [6.634, 7.92, 13.943], [7.898, 6.795, 16.402], [1.667, 3.599, 18.085], [3.361, 6.881, 11.429], [5.053, 1.698, 13.615], [9.157, 9.338, 19.209], [7.057, 2.959, 17.818], [10.152, 2.344, 16.752], [2.137, 3.284, 14.166], [1.439, 10.449, 16.844], [4.464, 6.786, 11.746], [4.321, 10.184, 14.154], [6.069, 6.19, 15.142], [1.609, 4.156, 10.917], [7.033, 1.072, 13.669], [6.259, 9.826, 13.46], [1.722, 2.854, 16.114], [6.981, 1.75, 15.587], [3.941, 4.074, 12.256], [1.551, 5.374, 14.298], [9.9, 7.29, 16.565]]}, "structure_after_r2SCAN": {"cell_angstrom": [10.5, 10.5, 29.0], "elements": "O Si Si Si O O O Si O O O Si Si O Si O Si Si Si O Si O O Si O O O Si Si O O O O O Si O O Si O O Si O O O O Si O O Si O O O O Si O Si O O O Si Si O O Si O O O O O O O O Hf O O Hf O O O O Hf O O Hf Hf O Hf O O O Hf O Hf O O O O O Hf O Hf O O O Hf O O Hf O O Hf Hf O O Hf O O O O Hf Hf O O O O Hf O Hf O O Hf O O O Hf O O O Hf O Hf O O Hf Sc Sc O O O O O O O C C Sc O O Sc O Sc O O Sc O", "tags": "111000111110010001101110010110011100010110000011001010110000011100100001212122111212211222111112212121112212111121222211221111222212112222221121111111111111111111111", "positions_angstrom": [[2.585, -0.082, 13.094], [8.62, 4.922, 13.298], [6.492, 7.262, 9.053], [1.159, 3.825, 5.887], [6.919, 7.622, 5.903], [6.469, 1.469, 6.124], [9.717, 4.474, 9.949], [0.1, 3.951, 11.428], [9.002, 0.475, 13.046], [7.638, 1.199, 11.128], [4.135, 9.939, 11.158], [8.874, 3.632, 6.212], [10.361, 4.846, 8.388], [1.469, 6.929, 14.945], [3.841, 4.795, 5.691], [1.033, 4.197, 7.474], [7.846, 0.888, 6.801], [7.079, 1.488, 9.645], [4.823, 9.867, 9.729], [4.77, 3.497, 5.292], [7.854, 4.541, 10.25], [9.903, 0.581, 10.227], [3.869, 2.449, 16.044], [8.081, 8.376, 6.786], [1.217, 0.791, 8.124], [7.893, 4.563, 11.828], [1.856, 8.238, 7.304], [0.92, 7.35, 16.387], [0.597, 10.402, 9.39], [8.982, 2.022, 6.506], [10.392, 9.069, 8.756], [4.516, 7.716, 14.04], [5.613, 8.408, 9.812], [8.388, 3.64, 14.219], [2.26, 1.358, 7.021], [3.602, 4.779, 7.29], [3.718, 9.927, 8.514], [9.226, 1.09, 11.623], [2.317, 4.683, 5.098], [7.361, 3.148, 9.603], [3.12, 3.346, 11.07], [7.567, 8.204, 8.346], [1.594, 2.268, 5.872], [10.159, 4.002, 5.261], [4.715, 6.122, 5.369], [6.066, 3.047, 6.175], [10.274, 4.924, 12.695], [5.615, 0.802, 9.577], [0.318, 7.854, 7.78], [0.245, 6.421, 8.553], [1.682, 10.018, 10.504], [8.157, 9.908, 6.245], [5.562, 6.472, 11.904], [4.162, 3.597, 8.232], [9.967, 2.548, 11.713], [4.482, 6.448, 15.123], [7.372, 3.883, 5.65], [3.384, 2.216, 7.833], [7.768, 0.681, 8.387], [3.17, 9.232, 7.138], [5.41, 7.195, 6.379], [3.949, 3.887, 9.764], [7.262, 5.952, 9.715], [2.742, 0.199, 11.557], [5.585, 6.609, 7.894], [2.811, 0.039, 6.244], [2.82, 1.765, 11.045], [9.612, 7.793, 6.659], [8.996, 4.578, 7.535], [4.389, 8.449, 6.447], [5.712, 3.369, 7.747], [8.62, 4.702, 16.817], [4.024, -0.323, 23.426], [6.878, 8.298, 15.861], [5.497, -0.322, 22.042], [5.346, 8.544, 17.218], [2.732, 8.434, 23.799], [8.017, 6.676, 21.847], [4.595, 10.147, 16.122], [6.645, 8.298, 20.281], [0.115, 1.705, 18.782], [8.02, 3.177, 21.848], [8.87, 1.161, 19.454], [4.024, 3.177, 23.429], [6.608, 4.93, 22.333], [1.504, 6.458, 17.692], [2.887, 3.301, 19.66], [5.492, 6.678, 22.039], [-0.075, 1.427, 23.85], [-0.075, 8.428, 23.852], [5.307, 1.448, 17.206], [1.054, 8.005, 20.171], [7.692, 3.054, 19.664], [6.594, 1.484, 20.288], [3.594, 5.156, 14.659], [2.771, -0.322, 21.841], [5.172, 8.426, 23.855], [6.529, 6.868, 17.962], [9.276, 3.177, 23.43], [4.071, 7.156, 16.495], [1.358, 4.932, 22.328], [1.509, 1.762, 20.184], [0.694, 4.415, 15.878], [1.482, 4.983, 20.111], [1.362, 1.429, 22.326], [0.24, 6.68, 22.037], [4.174, 7.8, 19.05], [6.612, 1.427, 22.335], [6.145, -0.25, 18.168], [9.405, 6.138, 18.966], [8.307, 2.848, 16.149], [5.66, 6.51, 19.671], [5.496, 3.178, 22.042], [6.752, 4.831, 20.185], [1.361, 8.43, 22.325], [0.245, -0.321, 22.036], [-0.077, 4.929, 23.852], [5.17, 4.929, 23.855], [0.971, 0.017, 17.949], [4.032, 3.096, 14.162], [9.274, 6.678, 23.429], [8.022, 10.171, 21.849], [4.002, 5.196, 19.59], [9.594, 3.508, 19.06], [1.499, 8.872, 16.588], [7.469, 10.158, 19.706], [2.769, 3.18, 21.845], [9.279, 10.175, 23.428], [7.983, 4.93, 23.803], [7.985, 1.43, 23.804], [9.557, 7.5, 20.199], [2.729, 4.934, 23.798], [8.296, 6.39, 13.796], [4.211, 2.191, 18.7], [6.61, 8.428, 22.332], [2.765, 6.687, 21.843], [0.244, 3.18, 22.037], [2.733, 1.43, 23.798], [4.021, 6.679, 23.427], [5.173, 1.427, 23.855], [-0.025, 4.874, 17.817], [1.709, 0.446, 15.896], [7.983, 8.427, 23.805], [2.494, 6.698, 19.519], [6.63, 7.683, 13.985], [7.88, 6.574, 16.494], [1.563, 3.254, 18.034], [3.274, 6.738, 11.584], [5.004, 1.448, 13.532], [8.993, 9.011, 19.185], [6.949, 2.703, 17.761], [10.03, 2.069, 16.702], [2.083, 3.026, 14.099], [1.367, 10.15, 16.803], [4.404, 6.616, 11.798], [4.281, 9.921, 14.114], [6.04, 5.934, 15.098], [1.606, 4.06, 10.922], [6.976, 0.842, 13.631], [6.236, 9.582, 13.443], [1.611, 2.544, 16.055], [6.89, 1.528, 15.513], [3.965, 3.908, 12.263], [1.523, 5.124, 14.304], [9.842, 7.106, 16.51]]}, "run_times": ["melt and quench of 2 cells with the learned potential PET-MAD, 64 runs (165 atoms): 2,082 to 5,912 s each on 4 vCPUs (AMD EPYC, Intel Xeon).", "r²SCAN relaxation, 128 runs (165 atoms): 123 to 1,053 s each on 16 vCPUs (AMD EPYC, Intel Xeon).", "HSE06 single point, 4 runs (165 atoms): 531 to 640 s each on 16 vCPUs (AMD EPYC, Intel Xeon)."]}